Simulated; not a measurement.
{"material": "amorphous Hf₄₈La₂₃Al₂₂Ta₇ oxide", "family": "amorphous high-κ oxides", "design": {"base": "Hf", "second": "Ta", "second_percent": 7, "third": "Al", "third_percent": 22, "fourth": "La", "fourth_percent": 23, "nitrogen": 0}, "nominal_atomic_percent": {"Al": 7.83, "Hf": 17.08, "La": 8.19, "O": 64.41, "Ta": 2.49}, "method": "One cell of this glass, which learned potentials quenched from the melt and DFT then relaxed. One cell's values scatter about the glass's. Springs kept the hot anions from pairing. So fast a quench leaves more disorder than a real glass has, and the composition may really crystallise or unmix. VASP then calculated the cells in r²SCAN+rVV10 at one k-point, without spin. A cell counts as relaxed if no force is over 0.15 eV/Å. A learned potential proposes how the ions follow a strain or a field, and directions in which it slides are pinned. That can leave one cell's modulus a fifth too high. The moduli are Voigt's averages, an upper bound. Neighbours are counted within 1.32 times the cation's usual distance to its three nearest anions, and their means are over the cations. The mean bond length averages each kind of bond's median. The formation energy is from the elements' crystals and molecules, whose runs had their own cutoff and k-meshes, with no correction. The electrons' responses are plain r²SCAN's. The spectrum is of independent electrons on a finer mesh, with the empty bands raised by HSE06's shift. Tauc's line is fitted where α is 30,000 to 200,000 per cm, and no gap is given where it ends well below the cells' lowest transitions. The index is at 633 nm, from ε∞ in a finite field, with that spectrum's dispersion.", "check_against_measurements": {"summary": "Against measurements on dense films and bulk glasses of oxides and oxynitrides, this method's mean error, and its root-mean-square error in a change, were: density 1% low and 5% (45 cases); Young's modulus 18% low and 21% (29 cases); index 1% high and 3% (34 cases); dielectric constant κ 3% low and 37% (76 cases); Tauc gap 13% low and 23% (31 cases, and 1 with no value). Over amorphous materials of all sorts, they were 1% high and 2% for 50 bond lengths, and 1% high and 13% for 53 coordination numbers. No formation energy or thermal conductivity was compared.", "properties": {"density": {"bar": "met", "least_change_taken_as_resolved": "12%"}, "Young's modulus": {"bar": "missed, with an error in a change of 21% (23% among films), against a bar of 11% and 64% for predicting no change", "least_change_taken_as_resolved": "26%"}, "refractive index": {"bar": "missed, with an error in a change of 4.1% among films, against a bar of 3.5% and 19% for predicting no change", "least_change_taken_as_resolved": "7%"}, "dielectric constant κ": {"bar": "missed, with an error in a change of 37% (45% among films), against a bar of 15% and 90% for predicting no change", "least_change_taken_as_resolved": "57%"}, "Tauc gap": {"bar": "missed, with an error in a change of 23%, against a bar of 9% and 39% for predicting no change", "least_change_taken_as_resolved": "26%"}, "mean bond length": {"bar": "missed, with an error in a change of 2.7% among films, against a bar of 2% and 22% for predicting no change", "least_change_taken_as_resolved": "4%"}, "mean coordination number": {"bar": "missed, with an error in a change of 13% (15% among films), against a bar of 10% and 69% for predicting no change", "least_change_taken_as_resolved": "17%"}}}, "atoms_in_the_cell": {"Al": 8, "Hf": 17, "La": 9, "O": 67, "Ta": 3}, "density_g_per_cm3": 7.246, "youngs_modulus_gpa": 104.88, "mean_coordination": 6.054, "mean_bond_length_angstrom": 2.169, "formation_energy_ev_per_atom": -3.588, "static_dielectric_constant": 18.029, "refractive_index": 1.985, "tauc_gap_ev": 5.274, "bulk_modulus_gpa": 108.205, "shear_modulus_gpa": 39.18, "electronic_dielectric_constant": 3.833, "hse06_gap_between_levels_at_gamma_ev": 5.204, "failures": [], "structure_from_the_learned_potential": {"cubic_cell_side_angstrom": 11.202, "positions_angstrom": {"Al": [[3.482, 1.701, 3.911], [5.241, 4.289, 3.864], [8.013, 1.286, 1.401], [2.493, 7.123, 6.856], [8.23, 6.059, 6.919], [1.812, 4.207, 11.066], [5.633, 0.327, 10.876], [11.014, 10.626, 7.953]], "Hf": [[1.594, 8.684, 9.896], [3.21, 9.467, 4.061], [10.328, 3.327, 0.255], [5.336, 5.281, 6.607], [4.197, 9.363, 0.805], [11.039, 7.194, 0.79], [0.102, 2.096, 6.007], [2.286, 4.371, 5.516], [10.371, 11.09, 0.028], [5.267, 7.287, 3.179], [2.596, 6.229, 2.109], [8.817, 9.032, 5.571], [2.026, 1.047, 0.577], [0.718, 2.87, 3.078], [1.758, 2.464, 8.819], [5.632, 8.679, 6.661], [10.88, 6.25, 4.602]], "La": [[4.923, 3.423, 0.996], [8.554, 3.219, 4.616], [11.107, 5.755, 8.629], [8.083, 0.607, 7.8], [7.762, 8.788, 1.154], [2.911, 10.755, 6.973], [6.44, 11.062, 4.037], [10.979, 10.297, 3.322], [4.237, 6.454, 9.887]], "O": [[0.536, 6.637, 2.688], [7.019, 6.79, 2.325], [7.202, 10.229, 6.18], [2.765, 9.88, 2.184], [9.909, 6.016, 6.496], [4.049, 0.138, 4.554], [8.312, 4.161, 0.523], [1.169, 3.507, 7.093], [4.95, 10.176, 7.619], [0.25, 5.226, 0.064], [3.605, 8.747, 10.14], [9.706, 4.02, 9.612], [10.995, 7.686, 9.978], [1.077, 3.122, 1.073], [5.883, 0.923, 9.264], [4.989, 4.109, 8.274], [6.059, 9.841, 11.046], [9.402, 2.095, 6.535], [5.64, 9.323, 2.352], [9.105, 5.554, 3.772], [10.412, 8.155, 4.684], [5.314, 8.81, 4.681], [4.325, 3.87, 5.372], [8.594, 10.836, 1.151], [0.198, 0.691, 1.592], [3.166, 5.082, 0.442], [3.96, 0.246, 0.284], [0.773, 0.925, 7.562], [7.256, 2.942, 8.845], [2.09, 7.106, 8.578], [1.296, 6.311, 5.789], [3.212, 7.465, 3.572], [3.48, 1.744, 7.954], [10.045, 3.562, 2.313], [10.904, 1.39, 4.168], [10.472, 9.175, 1.083], [8.419, 9.692, 3.758], [2.015, 4.562, 3.437], [0.447, 1.819, 10.254], [2.472, 1.657, 2.476], [8.123, 5.934, 8.701], [7.615, 7.648, 6.415], [1.838, 7.516, 0.536], [3.381, 8.496, 6.255], [11.154, 3.922, 4.848], [5.368, 6.974, 7.765], [9.206, 1.688, 0.131], [2.119, 2.302, 4.949], [4.471, 5.263, 2.608], [9.857, 10.848, 9.258], [6.407, 1.511, 0.723], [5.607, 5.99, 4.72], [1.552, 10.1, 4.832], [6.227, 1.78, 6.552], [4.878, 2.576, 3.273], [9.902, 10.363, 6.616], [6.107, 4.97, 10.656], [7.911, 1.497, 3.147], [9.088, 6.655, 0.982], [7.3, 4.695, 6.329], [3.327, 5.587, 6.804], [1.724, 4.381, 9.325], [4.4, 7.356, 1.194], [6.895, 4.2, 2.987], [2.931, 2.574, 10.644], [1.248, 10.544, 10.754], [1.159, 9.56, 8.1]], "Ta": [[8.23, 5.343, 2.131], [7.764, 4.442, 9.791], [5.335, 2.277, 8.063]]}}, "structure_relaxed_by_dft": {"cubic_cell_side_angstrom": 11.191, "positions_angstrom": {"Al": [[3.475, 1.711, 3.924], [5.243, 4.28, 3.874], [8.017, 1.297, 1.427], [2.484, 7.135, 6.83], [8.221, 6.042, 6.896], [1.813, 4.192, 11.05], [5.64, 0.316, 10.867], [11.012, 10.617, 7.934]], "Hf": [[1.599, 8.677, 9.87], [3.227, 9.462, 4.031], [10.33, 3.315, 0.236], [5.323, 5.27, 6.611], [4.19, 9.346, 0.811], [11.02, 7.187, 0.767], [0.11, 2.11, 5.999], [2.274, 4.379, 5.509], [10.372, 11.089, 0.03], [5.248, 7.268, 3.197], [2.586, 6.226, 2.102], [8.791, 9.015, 5.567], [2.039, 1.037, 0.581], [0.71, 2.862, 3.062], [1.779, 2.466, 8.806], [5.606, 8.668, 6.676], [10.869, 6.253, 4.572]], "La": [[4.894, 3.379, 1.02], [8.559, 3.232, 4.612], [11.106, 5.738, 8.607], [8.108, 0.618, 7.806], [7.783, 8.821, 1.297], [2.895, 10.771, 6.924], [6.414, 11.105, 4.124], [10.98, 10.284, 3.315], [4.186, 6.409, 9.887]], "O": [[0.529, 6.639, 2.665], [6.976, 6.763, 2.307], [7.211, 10.215, 6.211], [2.721, 9.883, 2.166], [9.899, 6.006, 6.467], [4.029, 0.147, 4.567], [8.337, 4.185, 0.494], [1.181, 3.518, 7.088], [4.933, 10.206, 7.592], [0.239, 5.214, 0.046], [3.609, 8.72, 10.13], [9.697, 3.995, 9.578], [10.983, 7.684, 9.952], [1.085, 3.123, 1.065], [5.879, 0.917, 9.255], [4.979, 4.081, 8.252], [6.076, 9.829, 11.09], [9.396, 2.096, 6.531], [5.547, 9.32, 2.399], [9.096, 5.556, 3.758], [10.389, 8.157, 4.656], [5.315, 8.796, 4.7], [4.316, 3.855, 5.38], [8.648, 10.853, 1.218], [0.209, 0.721, 1.585], [3.16, 5.057, 0.46], [3.964, 0.242, 0.277], [0.766, 0.936, 7.564], [7.251, 2.913, 8.789], [2.076, 7.104, 8.551], [1.289, 6.318, 5.769], [3.197, 7.46, 3.577], [3.484, 1.735, 7.937], [10.028, 3.54, 2.306], [10.905, 1.38, 4.169], [10.488, 9.173, 1.089], [8.347, 9.65, 3.747], [1.987, 4.564, 3.433], [0.448, 1.837, 10.243], [2.499, 1.681, 2.469], [8.111, 5.918, 8.675], [7.599, 7.627, 6.407], [1.839, 7.49, 0.506], [3.391, 8.5, 6.242], [11.14, 3.918, 4.845], [5.347, 6.958, 7.774], [9.184, 1.687, 0.125], [2.114, 2.3, 4.951], [4.445, 5.248, 2.632], [9.859, 10.845, 9.244], [6.41, 1.497, 0.738], [5.608, 5.975, 4.724], [1.561, 10.086, 4.814], [6.235, 1.745, 6.481], [4.892, 2.558, 3.301], [9.904, 10.34, 6.6], [6.094, 4.916, 10.644], [7.894, 1.5, 3.176], [9.069, 6.693, 1.004], [7.294, 4.679, 6.304], [3.322, 5.605, 6.772], [1.758, 4.392, 9.316], [4.367, 7.338, 1.211], [6.881, 4.185, 2.964], [2.94, 2.565, 10.628], [1.251, 10.542, 10.737], [1.175, 9.563, 8.08]], "Ta": [[8.212, 5.335, 2.117], [7.754, 4.418, 9.754], [5.354, 2.25, 8.016]]}}, "run_times": ["melt and quench on the learned potential PET-MAD-S 1.6 (with VASP's single points, to correct its pressure), 6 runs (98 to 104 atoms): 5,540 to 8,037 s each on 4 vCPUs (AMD EPYC).", "r²SCAN+rVV10 relaxation in VASP, 6 runs (98 to 104 atoms): 423 to 3,026 s each on 16 vCPUs (AMD EPYC, Intel Xeon).", "r²SCAN response to a field in VASP, 4 runs (98 to 104 atoms): 2,565 to 3,444 s each on 16 vCPUs (AMD EPYC).", "r²SCAN+rVV10 force constants in VASP, 4 runs (98 to 104 atoms): 784 to 1,328 s each on 16 vCPUs (AMD EPYC).", "r²SCAN+rVV10 elastic constants in VASP, 5 runs (98 to 104 atoms): 1,528 to 2,928 s each on 16 vCPUs (AMD EPYC, Intel Xeon).", "HSE06 levels in VASP, 4 runs (98 to 104 atoms): 422 to 1,219 s each on 16 vCPUs (AMD EPYC).", "r²SCAN optical spectrum in VASP, 4 runs (98 to 104 atoms): 722 to 1,254 s each on 16 vCPUs (AMD EPYC, Intel Xeon).", "r²SCAN+rVV10 elastic constants in VASP, with no result: 2,025 s on 16 vCPUs (AMD EPYC)."]}